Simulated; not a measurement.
{"material": "amorphous SiO₂/largely crystalline HfO₂ with an oxide layer of 75% Ga and 25% Mo", "family": "dipole layers between amorphous silica and largely crystalline hafnia", "design": {"dopant": "Mo", "codopant": "Ga", "share": 75}, "added_cations_1e14_per_cm2": {"Ga": 5.44, "Mo": 1.81}, "method": "Learned potentials made this structure. NEP89 quenched the two films, and PET-MAD relaxed them, and then, with every mass set to 25 u, melted the middle of the stack at 5000 K, held it at 3200 K for 4.5 ps, cooled it to 1400 K in 9 ps and then to 100 K, and relaxed it. r²SCAN at 500 eV (PAW, Γ point, dipole correction) then relaxed it for up to 12 steps, towards 0.12 eV/Å. Atoms tagged 0 stayed where the potentials put them, and those tagged 2 moved as one body. The undoped stacks' and crystalline oxides' values were calculated beforehand in the DFT code, with the same PAW files. A threshold shift is the vacuum step of a blank, which is the same stack with a layer of HfO₂, less this stack's.", "check_against_measurements": "This method missed its check: for six elements, differences between mean shifts were 0.32 V off, where 0.25 was allowed and predicting no change gives 0.44. That supports a large change's direction, and not its size. The other quantities are unchecked. No measured shift was compared for Ga. No measured shift was compared for Mo.", "limits": "There is no silicon channel, gate metal or fixed charge, and the layer was put at the interface by hand. The potentials have no explicit long-range electrostatics. PET-MAD's energies favour large dipoles more than r²SCAN's do, so it probably exaggerates differences between layers. The slab's free faces can set its gap. The melt's height is fixed by an assumed volume for each oxide, which the added thickness mostly repeats.", "note": "This is one small glass. Its step scatters from glass to glass by 0.6 to 1.2 V, depending on the layer, so only the mean of many is a prediction. A state's shares are as the DFT code divides it among the atoms, and another division would give other shares.", "zero_of_the_shifts": "The blank only adds HfO₂ to HfO₂, which should shift nothing, yet its vacuum step lies 0.26 ± 0.05 V from that of the stack with no layer, for an unknown cause. So the zero of these shifts is unsure by about that much, and those from the blank were mostly more negative than the measured ones.", "threshold_shift_of_all_cells_V": {"mean": 0.204, "standard_error": 0.068, "cells": 126, "mean_from_the_stack_with_no_layer": 0.467}, "r2SCAN": {"vacuum_step_hafnia_less_silica_eV": -3.096, "slab_gap_eV": 2.81, "highest_filled_state_shares": {"O": 0.96, "Si": 0.03, "Hf": 0.0, "Ga": 0.01, "Mo": 0.0}, "lowest_empty_state_shares": {"O": 0.4, "Si": 0.0, "Hf": 0.02, "Ga": 0.05, "Mo": 0.53}, "threshold_shift_V": 1.819, "largest_force_left_eV_per_angstrom": 0.092, "dopants": {"Ga": {"effective_coordination_number": 3.96, "oxygen_bond_angstrom": 1.857, "share_of_its_oxygens_on_Si": 0.5, "share_of_its_oxygens_on_Hf": 0.27}, "Mo": {"effective_coordination_number": 3.9, "oxygen_bond_angstrom": 1.773, "share_of_its_oxygens_on_Si": 0.12, "share_of_its_oxygens_on_Hf": 0.12}}, "Si_O_Si_bridges": 41, "oxygens_on_one_Si": 14, "O_O_bonds": 0}, "structure_from_the_learned_potentials": {"cell_angstrom": [10.5, 10.5, 29.0], "elements": "O O O O O O Si O Si Si Si O O O O O Si Si Si O O O O O O Si Si Si O O O Si O O O O Si O O O O Si O O O O Si Si O O Si Si O O Si O O O O O Si Si Si Si O O O Si O O O Si O O Hf O O Hf Hf Hf O O O Hf O O O O Hf O O O Hf O O Hf O O O O Hf O Hf O O Hf O O O O O O Hf Hf Hf O Hf Hf O O O Hf Hf O Hf O O O Hf O Hf O O O O O O O O Hf Hf O O Hf Ga Ga O O O O O O Mo O O O O O O O Ga Ga O O Mo Ga Ga", "tags": "01000110010010111010110110011101111010000110111101110000110000011010101022221112112112212212212122211122122221112211111112221112121121212122221111111111111111111111111", "positions_angstrom": [[2.609, 7.785, 8.146], [5.685, 3.398, 15.007], [5.663, 5.964, 8.362], [4.306, 8.141, 6.197], [8.296, 1.01, 6.034], [8.322, 8.213, 11.605], [0.339, 0.196, 14.93], [8.242, 5.737, 7.357], [5.286, 4.387, 8.296], [8.867, 3.893, 11.317], [10.488, 8.053, 6.311], [6.395, 3.799, 7.287], [1.313, 5.439, 12.413], [2.153, 3.563, 5.577], [5.399, 3.761, 9.779], [1.136, 9.64, 9.491], [1.914, 5.693, 10.951], [8.825, 5.439, 5.871], [1.263, 8.071, 9.018], [3.838, 4.085, 7.634], [5.452, 1.211, 10.294], [3.074, 2.925, 16.43], [0.274, 1.742, 5.867], [7.62, 2.906, 10.916], [7.365, 0.028, 12.359], [6.728, 1.001, 6.364], [0.624, 3.317, 6.111], [2.111, 4.271, 16.414], [7.888, 6.902, 9.535], [9.441, 0.016, 10.611], [6.477, 1.127, 7.992], [5.904, 0.151, 9.144], [8.823, 4.625, 18.314], [7.032, 9.73, 9.855], [5.526, 2.879, 12.332], [6.797, 8.0, 7.381], [0.638, 3.438, 9.297], [1.538, 8.068, 5.793], [9.853, 0.628, 8.062], [2.889, 5.972, 6.122], [6.051, 10.086, 5.94], [4.701, 6.331, 12.141], [0.836, 1.842, 9.701], [4.785, 4.361, 5.217], [7.082, 9.992, 20.21], [1.784, 4.379, 9.971], [6.012, 2.665, 10.819], [0.079, 0.396, 9.496], [9.567, 6.902, 5.573], [9.738, 3.923, 9.943], [8.076, 9.764, 11.109], [7.689, 6.79, 11.113], [9.976, 4.324, 5.542], [4.895, 9.647, 8.262], [7.15, 6.618, 8.174], [6.222, 2.207, 5.38], [3.518, 6.029, 11.089], [1.217, 6.988, 10.212], [7.487, 4.775, 5.108], [0.604, 3.731, 7.666], [3.409, 4.463, 6.1], [5.507, 8.925, 6.943], [6.265, 3.812, 5.666], [4.833, 3.587, 13.607], [4.779, 5.189, 13.28], [0.049, 7.833, 7.963], [9.692, 3.435, 12.631], [2.859, 7.511, 6.562], [8.404, 5.442, 11.626], [9.984, 9.557, 5.962], [3.476, 10.459, 13.643], [9.77, 0.587, 6.455], [8.811, 3.596, 21.878], [1.818, 8.847, 21.885], [7.061, 10.26, 22.363], [3.561, 1.201, 23.892], [7.372, 8.076, 14.173], [3.582, 0.691, 18.424], [1.77, 3.216, 19.747], [5.313, 2.348, 23.466], [3.604, 7.452, 20.027], [3.347, 8.003, 15.385], [3.567, 8.892, 23.843], [10.455, 0.743, 18.586], [1.33, 9.407, 14.987], [1.814, 6.125, 22.075], [7.064, 6.451, 23.887], [7.296, 6.084, 16.329], [7.063, 5.01, 22.362], [1.814, 3.597, 21.881], [3.619, 2.204, 19.887], [5.316, 3.594, 21.879], [3.562, 10.26, 22.366], [0.068, 7.406, 20.119], [8.813, 8.845, 21.881], [7.132, 5.98, 18.478], [0.064, 6.451, 23.889], [5.312, 0.873, 22.078], [7.063, 1.202, 23.888], [5.396, 4.537, 18.055], [0.016, 5.919, 18.677], [1.728, 1.636, 18.413], [8.812, 2.348, 23.463], [3.564, 3.642, 23.837], [7.066, 7.425, 20.008], [1.815, 7.596, 23.467], [1.814, 0.874, 22.077], [0.062, 1.202, 23.89], [3.565, 6.449, 23.888], [5.312, 9.944, 18.315], [0.141, 4.707, 20.244], [3.511, 4.718, 20.026], [0.063, 10.262, 22.366], [3.564, 5.01, 22.361], [8.807, 8.496, 19.823], [9.316, 5.783, 14.226], [5.3, 3.33, 19.757], [3.682, 6.038, 18.435], [6.991, 4.712, 20.17], [2.017, 9.569, 18.123], [3.395, 0.415, 16.346], [5.314, 7.597, 23.463], [1.813, 2.348, 23.465], [0.062, 8.893, 23.841], [5.32, 8.563, 19.78], [3.516, 9.995, 20.191], [5.334, 1.983, 17.929], [8.813, 0.872, 22.075], [1.856, 8.447, 19.815], [5.312, 8.845, 21.878], [6.98, 0.676, 18.512], [8.872, 7.089, 18.327], [5.314, 6.122, 22.073], [7.25, 10.412, 15.855], [7.061, 8.893, 23.838], [8.731, 1.81, 18.265], [7.063, 3.644, 23.839], [5.357, 7.116, 18.23], [0.06, 3.644, 23.836], [0.063, 5.012, 22.363], [8.814, 7.597, 23.466], [8.814, 6.124, 22.075], [0.07, 9.939, 20.133], [8.727, 3.269, 19.761], [2.92, 1.503, 14.817], [8.858, 9.722, 16.356], [1.004, 4.424, 15.284], [3.275, 5.391, 16.578], [6.939, 2.139, 19.96], [6.117, 6.595, 11.432], [1.763, 8.37, 12.672], [8.651, 9.79, 18.227], [8.306, 6.897, 15.112], [9.431, 10.207, 14.327], [9.421, 7.962, 16.001], [4.44, 7.78, 12.878], [10.395, 0.307, 16.551], [10.48, 2.219, 20.055], [1.111, 1.494, 14.478], [1.791, 6.911, 18.328], [7.573, 10.071, 14.049], [0.271, 4.556, 13.587], [1.373, 4.308, 17.958], [3.397, 2.914, 13.795], [3.073, 8.731, 13.666], [2.51, 9.268, 16.386], [4.908, 3.38, 16.609]]}, "structure_after_r2SCAN": {"cell_angstrom": [10.5, 10.5, 29.0], "elements": "O O O O O O Si O Si Si Si O O O O O Si Si Si O O O O O O Si Si Si O O O Si O O O O Si O O O O Si O O O O Si Si O O Si Si O O Si O O O O O Si Si Si Si O O O Si O O O Si O O Hf O O Hf Hf Hf O O O Hf O O O O Hf O O O Hf O O Hf O O O O Hf O Hf O O Hf O O O O O O Hf Hf Hf O Hf Hf O O O Hf Hf O Hf O O O Hf O Hf O O O O O O O O Hf Hf O O Hf Ga Ga O O O O O O Mo O O O O O O O Ga Ga O O Mo Ga Ga", "tags": "01000110010010111010110110011101111010000110111101110000110000011010101022221112112112212212212122211122122221112211111112221112121121212122221111111111111111111111111", "positions_angstrom": [[2.609, 7.785, 8.146], [5.587, 3.543, 14.926], [5.663, 5.964, 8.362], [4.306, 8.141, 6.197], [8.296, 1.01, 6.034], [8.298, 8.236, 11.608], [0.15, 0.415, 14.765], [8.242, 5.737, 7.357], [5.286, 4.387, 8.296], [8.759, 3.914, 11.252], [10.488, 8.053, 6.311], [6.395, 3.799, 7.287], [1.238, 5.534, 12.388], [2.153, 3.563, 5.577], [5.363, 3.757, 9.778], [1.146, 9.675, 9.467], [1.842, 5.739, 10.915], [8.825, 5.439, 5.871], [1.26, 8.104, 8.997], [3.838, 4.085, 7.634], [5.412, 1.184, 10.284], [2.88, 3.15, 16.394], [0.274, 1.742, 5.867], [7.563, 2.864, 10.89], [7.252, 0.089, 12.226], [6.728, 1.001, 6.364], [0.624, 3.317, 6.111], [1.889, 4.463, 16.298], [7.91, 6.937, 9.515], [9.445, 0.016, 10.62], [6.477, 1.127, 7.992], [5.898, 0.146, 9.126], [8.555, 4.867, 18.156], [7.053, 9.726, 9.793], [5.446, 2.888, 12.307], [6.797, 8.0, 7.381], [0.575, 3.458, 9.289], [1.538, 8.068, 5.793], [9.853, 0.628, 8.062], [2.889, 5.972, 6.122], [6.051, 10.086, 5.94], [4.627, 6.453, 12.032], [0.778, 1.876, 9.732], [4.785, 4.361, 5.217], [6.82, 10.232, 20.019], [1.701, 4.404, 9.984], [5.957, 2.642, 10.798], [0.07, 0.414, 9.493], [9.567, 6.902, 5.573], [9.653, 3.952, 9.898], [8.061, 9.777, 11.063], [7.626, 6.844, 11.072], [9.976, 4.324, 5.542], [4.895, 9.647, 8.262], [7.15, 6.618, 8.174], [6.222, 2.207, 5.38], [3.449, 6.066, 11.017], [1.162, 7.037, 10.199], [7.487, 4.775, 5.108], [0.604, 3.731, 7.666], [3.409, 4.463, 6.1], [5.507, 8.925, 6.943], [6.265, 3.812, 5.666], [4.77, 3.717, 13.508], [4.784, 5.309, 13.161], [0.049, 7.833, 7.963], [9.579, 3.502, 12.584], [2.859, 7.511, 6.562], [8.217, 5.434, 11.58], [9.984, 9.557, 5.962], [3.316, 10.617, 13.436], [9.77, 0.587, 6.455], [8.525, 3.834, 21.697], [1.532, 9.085, 21.704], [6.775, 10.498, 22.182], [3.275, 1.439, 23.711], [7.162, 8.256, 14.083], [3.314, 0.954, 18.217], [1.502, 3.45, 19.581], [5.027, 2.586, 23.285], [3.33, 7.692, 19.85], [3.164, 8.219, 15.241], [3.281, 9.13, 23.662], [10.175, 1.0, 18.42], [1.134, 9.621, 14.802], [1.528, 6.363, 21.894], [6.778, 6.689, 23.706], [7.084, 6.276, 16.186], [6.777, 5.248, 22.181], [1.528, 3.835, 21.7], [3.36, 2.447, 19.7], [5.03, 3.832, 21.698], [3.276, 10.498, 22.186], [-0.206, 7.652, 19.947], [8.527, 9.083, 21.7], [6.852, 6.23, 18.309], [-0.222, 6.689, 23.709], [5.026, 1.111, 21.897], [6.777, 1.44, 23.707], [5.124, 4.782, 17.896], [-0.257, 6.169, 18.512], [1.453, 1.867, 18.268], [8.526, 2.586, 23.282], [3.278, 3.881, 23.656], [6.781, 7.673, 19.843], [1.529, 7.834, 23.286], [1.528, 1.113, 21.896], [-0.224, 1.441, 23.709], [3.279, 6.687, 23.707], [5.039, 10.187, 18.137], [-0.127, 4.957, 20.076], [3.242, 4.962, 19.87], [-0.223, 10.5, 22.185], [3.278, 5.248, 22.18], [8.53, 8.74, 19.649], [9.141, 5.963, 14.107], [5.038, 3.561, 19.582], [3.409, 6.275, 18.262], [6.712, 4.955, 20.002], [1.807, 9.801, 17.935], [3.164, 0.643, 16.152], [5.028, 7.835, 23.282], [1.527, 2.586, 23.284], [-0.224, 9.131, 23.66], [5.041, 8.808, 19.594], [3.235, 10.245, 20.017], [5.105, 2.213, 17.761], [8.527, 1.11, 21.894], [1.587, 8.695, 19.63], [5.026, 9.083, 21.698], [6.723, 0.903, 18.298], [8.587, 7.33, 18.181], [5.028, 6.36, 21.892], [7.045, 10.59, 15.735], [6.775, 9.132, 23.657], [8.459, 2.058, 18.079], [6.777, 3.882, 23.658], [5.081, 7.363, 18.055], [-0.226, 3.882, 23.656], [-0.223, 5.25, 22.182], [8.528, 7.835, 23.285], [8.528, 6.362, 21.894], [-0.199, 10.186, 19.964], [8.444, 3.503, 19.576], [2.752, 1.633, 14.557], [8.688, 9.922, 16.188], [0.76, 4.538, 15.194], [2.99, 5.646, 16.408], [6.67, 2.37, 19.78], [6.032, 6.782, 11.339], [1.603, 8.476, 12.541], [8.423, 10.026, 18.051], [8.124, 7.077, 14.985], [9.222, 10.408, 14.214], [9.238, 8.148, 15.883], [4.281, 7.89, 12.769], [10.21, 0.542, 16.391], [10.196, 2.467, 19.885], [0.935, 1.696, 14.282], [1.516, 7.158, 18.163], [7.361, 10.23, 13.935], [0.106, 4.682, 13.486], [1.129, 4.547, 17.829], [3.292, 3.131, 13.731], [2.92, 8.876, 13.502], [2.295, 9.482, 16.204], [4.692, 3.596, 16.453]]}, "run_times": ["melt and quench of 2 cells with the learned potential PET-MAD, 64 runs (167 atoms): 2,276 to 6,122 s each on 4 vCPUs (AMD EPYC, Intel Xeon).", "r²SCAN relaxation, 128 runs (167 atoms): 87 to 890 s each on 16 vCPUs (AMD EPYC, Intel Xeon).", "HSE06 single point, 4 runs (167 atoms): 673 to 1,024 s each on 16 vCPUs (AMD EPYC, Intel Xeon)."]}